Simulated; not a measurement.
{"formula": "Y2NiTiO6", "space_group": "R3", "property": "orbital make-up of the electronic states", "method": {"name": "r²SCAN+U (U = 2.4 eV on Ni and 1.4 eV on Ti), with Löwdin's projections of the states", "program": "our DFT code", "known_error": "In our tests on eleven compounds of Cr to Ni, VASP's U, which acts on other orbitals than our DFT code's, gave the d states 1 to 9 points more of the valence edge, in one made the lowest empty state another band's, and moved the d states' centre up by up to 0.4 eV and the anion's p down by up to 0.6 in the five where those were compared, while another choice of orbitals often changes a share by 10 to 60% of itself."}, "notes": ["Our DFT code projects the states on free atoms' orbitals, made orthogonal by Löwdin's method, and our own script averages over energy, so counts and shares are approximate.", "A shell's centre is the mean energy of the middle 80% of its filled states, over all its element's atoms, and its marks are the means around their 10% and 90% points. Its count includes its share of the bonds, so a formally empty shell has one too.", "What a shell has below the lowest energy that is counted, as in the 2s bands of N, O and F, is left out, so its count can be short.", "Energies are from the valence-band top, and states are counted down to −12 eV. A shell may have gaps between its marks, so its centre is a mean and needn't be a level. Weight in a distant band can pull a mark far out, and the centre too.", "The U lowers the filled states of the shell that it acts on and raises the empty ones, so these figures depend on its size.", "The shares of the highest filled and the lowest empty state are means over any states that are degenerate with them. Those within 0.3 eV can differ, since a flatter band nearby can outweigh that state.", "The rest of the states lies in shells that aren't named, such as most elements' outer s, or in no orbital, as between the atoms. Most metals' empty p shells aren't projected on, so their neighbours' counts and shares take in part of that weight.", "The d shell of Y is wide enough to take in part of the neighbours' states, so its weight in the filled states can be too high.", "The remaining notes are on the crystal's structure and ground state.", "In our tests on oxides of divalent Mn or Ni, the gap in r²SCAN with a U was mostly too narrow, by up to 1.8 eV.", "r²SCAN+U can choose the wrong magnetic order, or give one to a crystal that really has none."], "values": {"filled_shells": {"Y 4d": {"electrons_per_atom": 1.2, "centre_eV": -2.98, "lower_mark_eV": -4.5, "upper_mark_eV": -1.1}, "Ni 3d": {"electrons_per_atom": 8.2, "centre_eV": -2.37, "lower_mark_eV": -4.8, "upper_mark_eV": -0.5}, "Ti 3d": {"electrons_per_atom": 1.9, "centre_eV": -3.28, "lower_mark_eV": -4.7, "upper_mark_eV": -1.4}, "O 2p": {"electrons_per_atom": 5.0, "centre_eV": -2.37, "lower_mark_eV": -4.4, "upper_mark_eV": -0.6}}, "shares_within_0.3_eV_of_the_valence_band_top_percent": {"O 2p": 71, "Ni 3d": 22, "Ti 3d": 2, "Y 4d": 2, "the rest": 3}, "shares_within_0.3_eV_of_the_conduction_band_bottom_percent": {"Ti 3d": 71, "O 2p": 11, "Ni 3d": 9, "Y 4d": 5, "the rest": 3}, "shares_of_the_highest_filled_state_percent": {"O 2p": 71, "Ni 3d": 22, "Ti 3d": 2, "Y 4d": 2, "the rest": 3}, "shares_of_the_lowest_empty_state_percent": {"Ti 3d": 67, "Ni 3d": 16, "O 2p": 7, "Y 4d": 6, "the rest": 3}}, "structure": {"cell": {"a": 5.44, "c": 13.632}, "sites": [["Y", "3a", 0, 0, 0], ["Y", "3a", 0, 0, 0.4985], ["Ni", "3a", 0, 0, 0.7238], ["Ti", "3a", 0, 0, 0.2241], ["O", "9b", 0.0691, 0.7339, 0.2932], ["O", "9b", 0.0758, 0.36, 0.7961]], "relaxed_in": "r²SCAN+U (U = 2.4 eV on Ni and 1.4 eV on Ti)", "starting_structure": "a calculated one from the Alexandria database"}, "ground_state": {"method": "r²SCAN+U", "program": "our DFT code", "energy_above_hull_meV_per_atom": 54, "magnetic_order": "antiferromagnetic"}, "run_times": {"this_property": ["Our DFT code, r²SCAN+U single point with density of states (20 atoms, 6×6×6 k-mesh, 12×12×12 k-mesh for the density of states, spin-polarised): 93 s on 16 vCPUs (AMD EPYC)."]}}